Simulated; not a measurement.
{"formula": "YPd2Ag", "space_group": "P4/mmm", "property": "orbital make-up of the electronic states", "method": {"name": "r²SCAN, with Löwdin's projections of the states", "program": "our DFT code", "known_error": "In our tests on 61 crystals, our DFT code and VASP agreed within 0.05 eV on a centre and 1 point on a share nine times in ten, but another choice of orbitals often changes a share by 10 to 60% of itself, and typically moves a centre by 0.1 eV, or by 0.3 for an early metal's d and 0.7 for a metal's p."}, "notes": ["Our DFT code projects the states on free atoms' orbitals, made orthogonal by Löwdin's method, and our own script averages over energy, so counts and shares are approximate.", "A shell's centre is the mean energy of the middle 80% of its filled states, over all its element's atoms, and its marks are the means around their 10% and 90% points. Its count includes its share of the bonds, so a formally empty shell has one too.", "Energies are from the Fermi level, and states are counted down to −12 eV, or −17 for Y 4d. A shell may have gaps between its marks, so its centre is a mean and needn't be a level. Weight in a distant band can pull a mark far out, and the centre too.", "Densities of states are of both spins, and are converged to about 5%, except beside narrow peaks and in dips. Those at the Fermi level are averaged over about 0.1 eV, so beside a steep edge they take in its tail.", "The d shell of Y is wide enough to take in part of the neighbours' states, so its weight in the filled states and at the Fermi level can be too high."], "caution": "Some of these results are doubtful; see the notes after them.", "structure": {"cell": {"a": 4.28, "c": 3.911}, "sites": [["Y", "1a", 0, 0, 0], ["Pd", "2e", 0, 0.5, 0.5], ["Ag", "1c", 0.5, 0.5, 0]], "relaxed_in": "r²SCAN", "starting_structure": "a calculated one from the Alexandria database"}, "values": {"filled_shells": {"Y 4d": {"electrons_per_atom": 2.0, "centre_eV": -3.85, "lower_mark_eV": -6.2, "upper_mark_eV": -1.4}, "Pd 4d": {"electrons_per_atom": 9.3, "centre_eV": -3.83, "lower_mark_eV": -5.4, "upper_mark_eV": -2.7}, "Ag 4d": {"electrons_per_atom": 9.7, "centre_eV": -5.93, "lower_mark_eV": -6.4, "upper_mark_eV": -4.0}}, "states_at_the_fermi_level_per_eV_per_atom": 0.45, "mean_states_per_eV_per_atom_in_ranges_from_the_fermi_level": {"−1.5 to 0 eV": 0.13, "−0.3 to 0 eV": 0.11, "0 to 0.3 eV": 0.87, "0 to 1.5 eV": 0.9}, "shares_at_the_fermi_level_percent": {"Pd 4d": 21, "Y 4d": 14, "Ag 4d": 4, "the rest": 60}, "states_at_the_fermi_level_per_eV_per_atom_of_its_element": {"Y 4d": 0.26, "Pd 4d": 0.19, "Ag 4d": 0.069}}, "ground_state": {"method": "r²SCAN", "program": "our DFT code", "energy_above_hull_meV_per_atom": 34, "magnetic_order": "none"}, "notes_on_the_results": {"notes": ["Within 1.5 eV of the Fermi level the density of states, per eV and atom and averaged over about 0.1 eV, is highest (1.02) at +1.40 eV. Within 1.5 eV of the Fermi level it is lowest (0.052) at −0.25 eV.", "The rest of the states lies in shells that aren't named, such as most elements' outer s, or in no orbital, as between the atoms. At the Fermi level it is so large that the named shells are a poor description. Most metals' empty p shells aren't projected on, so their neighbours' counts and shares take in part of that weight."]}, "run_times": {"this_property": ["Our DFT code, r²SCAN single point with density of states (4 atoms, 576 k-points, 3,825-point k-mesh for the density of states): 17 s on 4 vCPUs (AMD EPYC)."]}}